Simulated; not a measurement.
{"formula": "Fe14O15", "space_group": "P-1", "property": "a calculation that gave no result", "of": {"calculation": "the vibrations' shifts with pressure"}, "method": {"name": "the vibrations' shifts with pressure, for the crystal as relaxed in r²SCAN+U (U = 2.5 eV on Fe)", "program": "dft"}, "notes": ["The remaining notes are on the crystal's structure and ground state.", "In our tests on oxides, the gap in r²SCAN with a U missed measured ones by 0.5 eV on average, and was about as often too wide as too narrow.", "r²SCAN+U can choose the wrong magnetic order, or give one to a crystal that really has none.", "With a U, an order of the d orbitals can distort a crystal far more than it really does."], "caution": "The crystal's structure or ground state is in some doubt; see the notes after the results.", "structure": {"cell": {"a": 6.807, "b": 6.823, "c": 8.019, "alpha": 114.44, "beta": 114.88, "gamma": 90.29}, "sites": [["Fe", "2i", 0.0416, 0.431, 0.6764], ["Fe", "2i", 0.1194, 0.304, 0.0007], ["Fe", "2i", 0.1605, 0.1682, 0.3208], ["Fe", "2i", 0.2441, 0.0412, 0.6729], ["Fe", "2i", 0.3023, 0.8813, 0.9974], ["Fe", "2i", 0.3706, 0.7602, 0.3264], ["Fe", "2i", 0.4302, 0.6312, 0.6736], ["O", "1a", 0, 0, 0], ["O", "2i", 0.0914, 0.8851, 0.3464], ["O", "2i", 0.112, 0.7311, 0.6503], ["O", "2i", 0.1723, 0.6104, 0.9893], ["O", "2i", 0.263, 0.4572, 0.333], ["O", "2i", 0.3322, 0.3256, 0.6382], ["O", "2i", 0.3756, 0.1692, 0.9831], ["O", "2i", 0.4564, 0.0817, 0.3306]], "relaxed_in": "r²SCAN+U (U = 2.5 eV on Fe)", "starting_structure": "a calculated one from the Materials Project"}, "ground_state": {"method": "r²SCAN+U", "program": "dft", "energy_above_hull_meV_per_atom": 29, "magnetic_order": "antiferromagnetic"}, "notes_on_the_results": {"notes": ["It was stopped before it finished.", "The remaining notes are on the crystal's structure and ground state.", "The crystal's relaxation began in space group I4/m with 29 atoms in the primitive cell, and didn't keep that symmetry.", "The lowest calculated mixture of competing phases rests on the fitted energy of Fe, with which that metal's compounds are usually off by 0.1 eV for each of its atoms, and seldom by over 0.3. Alloys and other metal-rich compounds of Fe are left out in r²SCAN+U, and one of them might lower the mixture."]}, "run_times": {"this_calculation": ["r²SCAN+U relaxation in a fixed cell, 9 runs (58 atoms, 80 k-points, spin-polarised): from 5.0 min (4 steps) to 14 min (5 steps) on 16 vCPUs (AMD EPYC), summing to 74 min.", "r²SCAN+U finite-difference Γ-point phonons with their ground state, unfinished (58 atoms, 48 k-points, spin-polarised): 17 h on 16 vCPUs (Intel Xeon).", "Together these used 287 vCPU-hours."]}}